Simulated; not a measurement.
{"formula": "C18H12N2O4Zn", "space_group": "P-1", "property": "refractive index and optical absorption", "method": {"name": "r²SCAN+rVV10 by independent particles, moved to HSE06's gap, without excitons, local fields, phonons or spin–orbit coupling", "program": "dft", "known_error": "In our tests on 54 crystals with direct gaps over 1.2 eV, it missed the refractive index measured below the gap by 3% on average, while Abbe numbers were about a quarter too high, and absorption near the edge was often only half the measured."}, "notes": ["Local fields would lower the index and the absorption most for light polarised perpendicular to its layers. In our tests on four layered semiconductors, that index less the one within the layers was 0.2 to 0.6 too high, so a large birefringence may be half the real one, and a small one many times too small or of the wrong sign.", "The onsets share the error of HSE06's gap. In our tests on 150 semiconductors to which it gave 1 to 4 eV, HSE06 missed the measured gap by 0.3 eV on average, and was up to about 1 eV too narrow in ionic ones.", "The remaining notes are on the crystal's structure and ground state.", "The gap in r²SCAN+rVV10 is typically 20 to 30% too narrow, by our tests."], "caution": "The crystal's structure or ground state is in some doubt; see the notes after the results.", "values": {"refractive_index_at_long_wavelengths": 1.73, "electronic_permittivity": 3.0, "refractive_index_at_589_nm": 1.78, "refractive_index_at_589_nm_by_polarisation": {"at 15° from a": 1.64, "at 51° from c": 1.79, "at 47° from b": 1.89}, "birefringence_at_long_wavelengths": 0.224, "birefringence_at_589_nm": 0.249, "abbe_number": 23, "onset_of_direct_absorption_at_1_per_μm_eV": 4.26, "onset_above_band_gap_eV": 0.3, "onset_of_direct_absorption_at_10_per_μm_eV": 4.9, "direct_absorption_at_589_nm_per_μm": 0, "efficiency_of_an_ideal_solar_cell_0.5_μm_thick_by_direct_absorption_percent": 0.0}, "structure": {"cell": {"a": 8.83, "b": 10.081, "c": 9.8, "alpha": 80.39, "beta": 74.82, "gamma": 71.76}, "sites": [["N", "2i", 0.1442, 0.3633, 0.209], ["N", "2i", 0.2478, 0.6477, 0.4267], ["H", "2i", 0.0224, 0.5538, 0.1223], ["H", "2i", 0.0968, 0.0922, 0.569], ["H", "2i", 0.1785, 0.864, 0.3904], ["H", "2i", 0.2051, 0.2707, 0.8858], ["H", "2i", 0.1878, 0.843, 0.9536], ["H", "2i", 0.2249, 0.0477, 0.0399], ["H", "2i", 0.2377, 0.5594, 0.905], ["H", "2i", 0.2857, 0.1736, 0.2807], ["H", "2i", 0.3378, 0.4326, 0.4453], ["H", "2i", 0.3799, 0.8708, 0.1621], ["H", "2i", 0.4554, 0.5803, 0.779], ["H", "2i", 0.5172, 0.1601, 0.0707], ["Zn", "2i", 0.0605, 0.6381, 0.6134], ["C", "2i", 0.1372, 0.3316, 0.6255], ["C", "2i", 0.1265, 0.0824, 0.6714], ["C", "2i", 0.1074, 0.8372, 0.7073], ["C", "2i", 0.135, 0.4694, 0.1066], ["C", "2i", 0.1521, 0.1955, 0.7171], ["C", "2i", 0.1396, 0.9558, 0.7566], ["C", "2i", 0.188, 0.1817, 0.8502], ["C", "2i", 0.1793, 0.9419, 0.8879], ["C", "2i", 0.2011, 0.0556, 0.9352], ["C", "2i", 0.2576, 0.4723, 0.9859], ["C", "2i", 0.2814, 0.2565, 0.1943], ["C", "2i", 0.2606, 0.7677, 0.348], ["C", "2i", 0.3502, 0.5272, 0.3788], ["C", "2i", 0.3725, 0.7705, 0.2192], ["C", "2i", 0.3984, 0.3589, 0.9669], ["C", "2i", 0.4099, 0.2499, 0.0761], ["C", "2i", 0.465, 0.521, 0.2518], ["C", "2i", 0.4773, 0.6449, 0.1673], ["O", "2i", 0.0085, 0.8644, 0.6268], ["O", "2i", 0.1069, 0.3398, 0.5057], ["O", "2i", 0.1601, 0.4314, 0.6734], ["O", "2i", 0.1794, 0.7126, 0.7461]], "relaxed_in": "r²SCAN+rVV10", "starting_structure": "a measured one from the Crystallography Open Database"}, "ground_state": {"method": "r²SCAN+rVV10", "program": "dft", "energy_above_hull_meV_per_atom": 199, "magnetic_order": "none"}, "notes_on_the_results": {"notes": ["Every transition is moved up by 1.20 eV, which makes the least direct gap 3.97 eV, as in HSE06. That is also its band gap, to within 0.02 eV.", "The transition across r²SCAN+rVV10's least direct gap, at Γ, is forbidden or nearly so: its Kane energy 2|p|²/m is under 0.01 eV. The first transition at that point whose mean Kane energy is 1 eV or more lies 1.17 eV higher.", "Some polarisation reaches 1 per μm at 4.19 eV, and at 4.80 eV all of them do, a spread of 0.61 eV. The first polarisation lies at 34° from b and the last at 27° from a, 30° apart. In between, the strongest absorption falls back to 0.89 per μm, at 4.43 eV.", "Up to 11 eV, the mean ε₂, smoothed by 0.1 eV, has peaks of 4.9 at 5.4 eV, 3.4 at 6.3 eV and 1.6 at 8.1 eV.", "The remaining notes are on the crystal's structure and ground state.", "The crystal's relaxation moved far from the starting structure.", "Its volume ends 6% smaller than in the measured structure from which it began. The calculation leaves out thermal and zero-point expansion."]}, "run_times": {"this_property": ["HSE06 single point with band energies (74 atoms, 12 k-points, bands at 6 k-points): 51 s on 32 vCPUs (AMD EPYC).", "r²SCAN+rVV10 single point with independent-particle optics (74 atoms, 36 k-points, 317 bands, k·p interpolation between the k-points): 64 s on 16 vCPUs (AMD EPYC).", "r²SCAN+rVV10 single point with independent-particle optics (74 atoms, 36 k-points, 1 k-point for the optics, 106 empty bands): 64 s on 16 vCPUs (AMD EPYC).", "Together these used 61 vCPU-minutes."]}}